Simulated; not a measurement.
{"formula": "Sr3LaZnRuO8", "space_group": "Amm2", "property": "band gap", "method": {"name": "HSE06, without phonons or spin–orbit coupling", "program": "dft", "known_error": "In our one test on a magnet of a 4d or 5d metal HSE06's gap was about 2 eV wider than the measured one, and in 44 magnetic insulators of 3d metals it missed by 0.7 eV on average."}, "notes": ["Whether the gap is direct is judged in the zone of the magnetic cell, which is twice as large as the crystal's primitive cell and folds its bands.", "Excitations within a partly filled d shell can absorb light far below this gap.", "The remaining notes are on the crystal's structure and ground state.", "r²SCAN can choose the wrong magnetic order, or give one to a crystal that really has none."], "caution": "The crystal's structure or ground state is in some doubt; see the notes after the results.", "values": {"band_gap_eV": 2.54, "gap_type": "indirect", "least_direct_gap_eV": 2.65}, "structure": {"cell": {"a": 5.56, "b": 5.541, "c": 12.577}, "sites": [["Sr", "2a", 0, 0, 0], ["Sr", "2a", 0, 0, 0.2842], ["Sr", "2b", 0.5, 0, 0.4975], ["La", "2b", 0.5, 0, 0.7844], ["Zn", "2b", 0.5, 0, 0.1411], ["Ru", "2a", 0, 0, 0.6394], ["O", "2a", 0, 0, 0.4828], ["O", "2a", 0, 0, 0.8019], ["O", "2b", 0.5, 0, 0.3087], ["O", "2b", 0.5, 0, 0.9638], ["O", "8f", 0.2454, 0.2427, 0.643]], "relaxed_in": "r²SCAN", "starting_structure": "a calculated one from the Materials Project"}, "ground_state": {"method": "r²SCAN", "program": "dft", "energy_above_hull_meV_per_atom": 5, "band_gap_eV": 1.41, "magnetic_order": "antiferromagnetic"}, "notes_on_the_results": {"notes": ["The remaining notes are on the crystal's structure and ground state.", "The ground state leaves out spin–orbit coupling, which is strong on Ru, and can change or remove the moments, and with them the order and any gap."]}, "run_times": {"this_property": ["HSE06 single point with band energies (28 atoms, 18 k-points, bands at 5 k-points, spin-polarised): 98 s on 16 vCPUs (AMD EPYC)."]}}